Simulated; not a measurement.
{"formula": "AuSn4", "space_group": "Ccce", "property": "dilute substitutional solute", "of": {"solute": "Ga"}, "method": {"name": "r²SCAN supercell, relaxed in a fixed cell and corrected for its strain", "program": "dft", "known_error": "In pure non-magnetic metals, plain r²SCAN missed 22 measured heats of solution by 0.13 eV on average and up to 0.5, 32 changes of volume by 0.6 Å³ and up to 3.8, with transition metals' the worst, and 18 bindings with a vacancy by 0.07 eV and up to 0.2, and all three heats at saturation were 0.3 to 0.7 eV too high; no compound was checked."}, "notes": ["One atom of Ga took the place of one of Sn or Au in a supercell of 60 atoms that repeats every 11.9 Å, and the atoms were relaxed in the fixed cell. Each of two unlike sites was calculated.", "The values leave out spin–orbit coupling.", "The remaining notes are on the crystal's structure and ground state.", "r²SCAN puts grey tin, the reference for Sn, about 0.1 eV per atom too far below white tin, the metal (against the real difference in Mehl et al., arXiv:2010.07168). So a metal's formation energy can be about 0.1 eV too high for each Sn atom, as our fit to measured intermetallics also finds, with a wide scatter. That changes its energy above the hull only where elemental Sn is a competing phase."], "structure": {"origin_choice": 2, "cell": {"a": 6.577, "b": 11.853, "c": 6.538}, "sites": [["Au", "4a", 0, 0.25, 0.25], ["Sn", "16i", 0.1647, 0.1194, 0.5852]], "relaxed_in": "r²SCAN", "starting_structure": "a measured one from the Crystallography Open Database"}, "values": {"replaces": "Sn", "heat_of_solution_from_its_element_eV": -0.05, "chemical_potential_of_the_replaced_atom_for_that_heat_from_its_element_eV": 0.0, "heat_of_solution_at_saturation_eV": 0.16, "change_of_volume_Å3_per_solute_atom": -7.9}, "ground_state": {"method": "r²SCAN", "program": "dft", "energy_above_hull_meV_per_atom": 85, "magnetic_order": "none"}, "notes_on_the_results": {"notes": ["Its heat of solution on Sn is −0.05 eV, counted from α-Ga (space group Cmce), so dissolving it gives off heat. By these energies the host lies above a mixture of other phases, and so can't grow in equilibrium. The conditions that those would set stand in for its growth, with a chemical potential, counted from the element at 0 K, of 0.00 eV for Sn. The heat would be 0.55 eV on Au. At saturation the heat on Sn is 0.16 eV, with chemical potentials, counted from the elements at 0 K, of −0.20 eV for Ga and 0.00 eV for Sn, in equilibrium with solid Au₂Sn₃ from our own calculations and solid Au₂Ga₂Sn (structure by analogy). That heat depends on how stable solid Au₂Sn₃ and solid Au₂Ga₂Sn really are, for which only a predicted structure was used. The higher the heat at saturation, the less dissolves. The host lies 85 meV per atom above its competing phases of other formulas, and is taken as level with them for the chemical potentials, which is a convention: setting them by the host and some of those phases could move a heat by many times that much.", "With the Ga on Sn, relaxing moves the nearest atoms: 2 Au by 0.06 Å inwards on average; 6 Sn by 0.02 to 0.21 Å inwards. The Ga ends 0.14 Å off the site, and as nearest neighbours has 2 Au at 2.76 Å and 7 Sn at 2.93 to 3.46 Å. By the cell's stress and the host's bulk modulus, each atom of Ga would shrink the crystal by 7.9 Å³, or 31% of a mean atom's volume. This state has no moments, and no run started with one on the solute.", "On Au the Ga would change the volume by +3.8 Å³, and has 8 Sn at 2.94 Å.", "No site between the atoms was calculated. Each cell was relaxed again after the Ga had been pushed 0.3 Å off its place, so that no symmetry could hold it. That gained no more than 0.02 eV. A lower form may still have been missed. Zero-point motion and the entropy of vibrations are left out.", "The remaining notes are on the crystal's structure and ground state.", "The crystal's relaxation began in space group Aea2 with 10 atoms in the primitive cell, and ended within 0.03 Å of the higher symmetry of space group Ccce."]}, "run_times": {"this_property": ["Choice of a supercell: 2 s on 16 vCPUs (Intel Xeon).", "r²SCAN single point, 5 runs: from 13 s (10 atoms, 750 k-points) to 8.6 min (60 atoms, 5×5×5 k-mesh) on 16 vCPUs, summing to 13 min.", "r²SCAN relaxation in a fixed cell, 6 runs (60 atoms, 16 k-points): from 67 s (4 steps) to 2.3 min (5 steps) on 16 vCPUs (AMD EPYC), summing to 11 min.", "Together these used 6.4 vCPU-hours.", "Its runs, timed or not, include those on the perfect crystal, but not any shared ones behind its elements' energies and its competing phases."]}}